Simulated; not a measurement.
{"series": "A molecule breaks one of a surface atom's bonds (the etchant: HF; the surface: Ge(111), with one H on each top Ge atom; the site: 1; the bond: to *Ge (a back bond); the atom's end groups: Br₃; the atom's bonds to the solid: 1; the added atom: Si)", "what_changes": "the proton's relay", "about": "These values are gathered from the members' own records, and the series may have further members that aren't given here. A pair of members is compared in the methods that have both. The methods disagree on it if two put it in opposite orders, each by more than any stated margin, and it's otherwise too close to tell if one is within that margin. Signs are counted likewise. A percentage is null where the mean size is within the margin. Agreement between methods doesn't show that they're right.", "quantities": [{"quantity": "the adsorption energy, in eV", "methods_and_checks": ["Plane-wave PAW DFT on slabs in VASP 6.6.1, with no zero-point terms. A learned potential proposed the structures, r²SCAN+rVV10 converged them, and any other method is a single point on those. Where 17 saddles from the same search were set against experiments, mostly for small molecules on silicon and metals, r²SCAN+rVV10's energy from the gas was off by 0.38 eV on average (70% of their mean size), and too low in 16. Against seven measured activation energies of eliminations from silanes, halodisilanes and germanes in the gas, r²SCAN+rVV10 with zero-point terms was off by 0.18 eV on average (8%), and missed our mark on the changes between like reactions (0.28 eV off, or about 100% of their mean size). On those molecules ωB97M-V (7%) and CCSD(T) (5%) met our marks. The highest step of one atom's removal didn't predict the measured activation energies of eight whole etches of Si and SiO₂, and missed our mark. Three of those, all by halogens or their atoms, had a stage for which no path to a stable product was found, and the other five were off by 0.8 eV on average (about 80%). These checks, and any counts of repeated searches, are from calculations in our DFT code, another code. The quickest 26 of 28 steps that were searched afresh in both codes had the same sort of outcome, though in one a search found only a part of the path. Their r²SCAN+rVV10 barriers and other energies differed by a mean 0.018 eV (under 2%), and by at most 0.05 eV but for two reaction energies (0.13 and 0.28 eV), whose searches probably found different products. The other 2 weren't compared. RPBE has no dispersion term, so can put a state that dispersion binds, as it does a large adsorbed molecule, far too high. The methods' agreement is therefore also counted without it. A value “on a cluster” is a hybrid's on the slab, corrected to the named method on a cluster that is cut from it, and so isn't independent of that hybrid's."], "members": [{"member": "H₂O", "note": "Its own record lists a doubt. Its path starts with one bond already parted, for which no saddle was located.", "r²SCAN+rVV10": -0.84, "HSE06-D3(BJ)": -0.77, "rev-vdW-DF2": -0.77, "RPBE": -0.26, "ωB97M-V on a cluster": -0.72}, {"member": "none", "r²SCAN+rVV10": -0.24, "HSE06-D3(BJ)": -0.2, "rev-vdW-DF2": -0.2, "RPBE": 0.0, "ωB97M-V on a cluster": -0.19}], "agreement": {"margin": 0.03, "all methods but RPBE and ωB97M-V on a cluster": {"on_each_member's_sign": {"agree": 2, "disagree": 0}, "on_each_pair's_order": {"agree": 1, "disagree": 0}}, "all methods": {"on_each_member's_sign": {"agree": 1, "disagree": 0, "too_close_to_tell": 1}, "on_each_pair's_order": {"agree": 1, "disagree": 0}}, "HSE06-D3(BJ) against r²SCAN+rVV10": {"on_each_member's_sign": {"agree": 2, "disagree": 0}, "on_each_pair's_order": {"agree": 1, "disagree": 0}, "mean_difference": 0.055, "mean_absolute_difference_as_percent_of_the_mean_size": 10.2, "mean_absolute_difference_in_changes_between_members_as_percent_of_their_mean_size": 5.0}, "rev-vdW-DF2 against r²SCAN+rVV10": {"on_each_member's_sign": {"agree": 2, "disagree": 0}, "on_each_pair's_order": {"agree": 1, "disagree": 0}, "mean_difference": 0.055, "mean_absolute_difference_as_percent_of_the_mean_size": 10.2, "mean_absolute_difference_in_changes_between_members_as_percent_of_their_mean_size": 5.0}, "RPBE against r²SCAN+rVV10": {"on_each_member's_sign": {"agree": 1, "disagree": 0, "too_close_to_tell": 1}, "on_each_pair's_order": {"agree": 1, "disagree": 0}, "mean_difference": 0.41, "mean_absolute_difference_as_percent_of_the_mean_size": 75.9, "mean_absolute_difference_in_changes_between_members_as_percent_of_their_mean_size": 56.7}, "ωB97M-V on a cluster against r²SCAN+rVV10": {"on_each_member's_sign": {"agree": 2, "disagree": 0}, "on_each_pair's_order": {"agree": 1, "disagree": 0}, "mean_difference": 0.085, "mean_absolute_difference_as_percent_of_the_mean_size": 15.7, "mean_absolute_difference_in_changes_between_members_as_percent_of_their_mean_size": 11.7}}}, {"quantity": "the reaction energy, in eV", "methods_and_checks": ["Plane-wave PAW DFT on slabs in VASP 6.6.1, with no zero-point terms. A learned potential proposed the structures, r²SCAN+rVV10 converged them, and any other method is a single point on those. Where 17 saddles from the same search were set against experiments, mostly for small molecules on silicon and metals, r²SCAN+rVV10's energy from the gas was off by 0.38 eV on average (70% of their mean size), and too low in 16. Against seven measured activation energies of eliminations from silanes, halodisilanes and germanes in the gas, r²SCAN+rVV10 with zero-point terms was off by 0.18 eV on average (8%), and missed our mark on the changes between like reactions (0.28 eV off, or about 100% of their mean size). On those molecules ωB97M-V (7%) and CCSD(T) (5%) met our marks. The highest step of one atom's removal didn't predict the measured activation energies of eight whole etches of Si and SiO₂, and missed our mark. Three of those, all by halogens or their atoms, had a stage for which no path to a stable product was found, and the other five were off by 0.8 eV on average (about 80%). These checks, and any counts of repeated searches, are from calculations in our DFT code, another code. The quickest 26 of 28 steps that were searched afresh in both codes had the same sort of outcome, though in one a search found only a part of the path. Their r²SCAN+rVV10 barriers and other energies differed by a mean 0.018 eV (under 2%), and by at most 0.05 eV but for two reaction energies (0.13 and 0.28 eV), whose searches probably found different products. The other 2 weren't compared. RPBE has no dispersion term, so can put a state that dispersion binds, as it does a large adsorbed molecule, far too high. The methods' agreement is therefore also counted without it. A value “on a cluster” is a hybrid's on the slab, corrected to the named method on a cluster that is cut from it, and so isn't independent of that hybrid's. A relay comes back unchanged, so it can't change this energy. Any differences here only show which forms of the surface and the product each case's search found."], "members": [{"member": "H₂O", "note": "Its own record lists a doubt.", "r²SCAN+rVV10": -0.74, "HSE06-D3(BJ)": -0.25, "rev-vdW-DF2": -0.51, "RPBE": -1.25, "ωB97M-V on a cluster": -0.54}, {"member": "none", "r²SCAN+rVV10": -0.74, "HSE06-D3(BJ)": -0.25, "rev-vdW-DF2": -0.51, "RPBE": -1.24, "ωB97M-V on a cluster": -0.54}], "agreement": {"margin": 0.03, "all methods but RPBE and ωB97M-V on a cluster": {"on_each_member's_sign": {"agree": 2, "disagree": 0}, "on_each_pair's_order": {"agree": 0, "disagree": 0, "too_close_to_tell": 1}}, "all methods": {"on_each_member's_sign": {"agree": 2, "disagree": 0}, "on_each_pair's_order": {"agree": 0, "disagree": 0, "too_close_to_tell": 1}}, "HSE06-D3(BJ) against r²SCAN+rVV10": {"on_each_member's_sign": {"agree": 2, "disagree": 0}, "on_each_pair's_order": {"agree": 0, "disagree": 0, "too_close_to_tell": 1}, "mean_difference": 0.49, "mean_absolute_difference_as_percent_of_the_mean_size": 66.2, "mean_absolute_difference_in_changes_between_members_as_percent_of_their_mean_size": null}, "rev-vdW-DF2 against r²SCAN+rVV10": {"on_each_member's_sign": {"agree": 2, "disagree": 0}, "on_each_pair's_order": {"agree": 0, "disagree": 0, "too_close_to_tell": 1}, "mean_difference": 0.23, "mean_absolute_difference_as_percent_of_the_mean_size": 31.1, "mean_absolute_difference_in_changes_between_members_as_percent_of_their_mean_size": null}, "RPBE against r²SCAN+rVV10": {"on_each_member's_sign": {"agree": 2, "disagree": 0}, "on_each_pair's_order": {"agree": 0, "disagree": 0, "too_close_to_tell": 1}, "mean_difference": -0.505, "mean_absolute_difference_as_percent_of_the_mean_size": 68.2, "mean_absolute_difference_in_changes_between_members_as_percent_of_their_mean_size": null}, "ωB97M-V on a cluster against r²SCAN+rVV10": {"on_each_member's_sign": {"agree": 2, "disagree": 0}, "on_each_pair's_order": {"agree": 0, "disagree": 0, "too_close_to_tell": 1}, "mean_difference": 0.2, "mean_absolute_difference_as_percent_of_the_mean_size": 27.0, "mean_absolute_difference_in_changes_between_members_as_percent_of_their_mean_size": null}}}]}